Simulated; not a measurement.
{"formula": "Ra3CoNb2O9", "space_group": "P-3m1", "property": "Bader charges", "method": {"name": "r²SCAN+U (U = 2.3 eV on Co), with Bader's analysis of the density", "program": "our DFT code", "known_error": "In our tests on over 100 crystals, our DFT code's and VASP's mean charges of an element differed by 0.01 e in the median, and by about 0.3 e at most, in perchlorates, where our DFT code's match a calculation with all the electrons."}, "notes": ["Sites are numbered by element in the order of the structure's list, and are given only where an element's atoms differ by 0.05 e or more.", "A Bader charge is not an oxidation state: in a salt it's usually smaller, and in an alloy it also counts how the atoms share the space.", "Our own script averages the atoms' charges, and gives any maximum of the density on a bond between two like atoms of a non-metal or metalloid to those atoms.", "The values leave out spin–orbit coupling.", "The remaining notes are on the crystal's structure and ground state.", "Nearly all the compounds of Ra from which the hull is built are copies of like elements' compounds, so a missing competing phase is likelier than usual.", "In our tests on oxides, the gap in r²SCAN with a U missed measured ones by 0.5 eV on average, and was about as often too wide as too narrow.", "r²SCAN+U can choose the wrong magnetic order, or give one to a crystal that really has none."], "structure": {"cell": {"a": 5.866, "c": 7.201}, "sites": [["Ra", "1a", 0, 0, 0], ["Ra", "2d", "1/3", "2/3", 0.335], ["Co", "1b", 0, 0, 0.5], ["Nb", "2d", "1/3", "2/3", 0.8236], ["O", "3e", 0.5, 0, 0], ["O", "6i", 0.1738, 0.8262, 0.6774]], "relaxed_in": "r²SCAN+U (U = 2.3 eV on Co)", "starting_structure": "a guess, made by putting other elements into another crystal's structure, with its cell estimated from like compounds, by learned potentials and a fit to DFT's volumes"}, "values": {"mean_charges_e": {"Ra": 1.63, "Co": 1.43, "Nb": 2.78, "O": -1.32}, "charges_of_unlike_sites_e": {"O1": -1.36, "O2": -1.3}, "mean_basin_volumes_Å3": {"Ra": 23.8, "Co": 9.6, "Nb": 9.1, "O": 12.8}}, "ground_state": {"method": "r²SCAN+U", "program": "our DFT code", "energy_above_hull_meV_per_atom": 0, "magnetic_order": "antiferromagnetic"}, "notes_on_the_results": {"notes": ["The remaining notes are on the crystal's structure and ground state.", "The crystal's relaxation began in space group C2/m with 15 atoms in the primitive cell, and ended within 0.03 Å of the higher symmetry of space group P-3m1."]}, "run_times": {"this_property": ["Our DFT code, r²SCAN+U single point with Bader charges (30 atoms, 128 k-points, spin-polarised): 59 s on 16 vCPUs (AMD EPYC)."]}}